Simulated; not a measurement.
{"formula": "Li3TlMg4F12", "space_group": "Im-3", "property": "spin–orbit splittings at the band edges", "method": {"name": "r²SCAN with spin–orbit coupling", "program": "dft", "known_error": "In our tests on 11 semiconductors with no atom heavier than tellurium, r²SCAN's split-off energies were typically 5% under the measured ones (in Carrier and Wei, arXiv:cond-mat/0403409), while its gaps are usually too narrow, and its spin splittings have had only one test against measurement (Sakano et al., arXiv:1205.3005)."}, "notes": ["The bands, and so the gap, were made self-consistent with spin–orbit coupling, with no atom moved.", "The crystal has an inversion, which with time reversal keeps every level twofold, so no band's spins are split.", "The remaining notes are on the crystal's structure and ground state.", "Without spin–orbit coupling, the gap in r²SCAN of a halide of Tl or Pb is typically about 10% too narrow.", "With spin–orbit coupling a gap in r²SCAN is usually too narrow, so it needn't be nearer the real one than the gap without."], "structure": {"cell": {"a": 7.569}, "sites": [["Li", "6b", 0, 0.5, 0.5], ["Tl", "2a", 0, 0, 0], ["Mg", "8c", 0.25, 0.25, 0.25], ["F", "24g", 0, 0.1872, 0.3132]], "relaxed_in": "r²SCAN", "starting_structure": "a calculated one from the Alexandria database"}, "values": {"r²SCAN_gap_without_the_coupling_eV": 6.13, "r²SCAN_gap_with_the_coupling_eV": 5.69, "valence_top_at": "P", "conduction_bottom_at": "N", "valence_spin_splitting_meV": 0, "valence_spin_splitting_coefficient_α_eV_Å": 0, "conduction_spin_splitting_meV": 0, "conduction_spin_splitting_coefficient_α_eV_Å": 0}, "ground_state": {"method": "r²SCAN", "program": "dft", "energy_above_hull_meV_per_atom": 55, "magnetic_order": "none"}, "notes_on_the_results": {"notes": ["Without the coupling, neither edge is a threefold level that lies clear of the other bands, so no split-off energy is given."]}, "run_times": {"this_property": ["r²SCAN+SOC single point with band energies (20 atoms, 4×4×4 k-mesh, with a search for the band edges over many further k-points): 10 s on 16 vCPUs (Intel Xeon)."]}}